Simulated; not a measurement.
{"formula": "Sr2NdBiO6", "space_group": "P2_1/c", "property": "band gap under pressure", "method": {"name": "r²SCAN, from cells of slightly less and more volume with the shape and atoms relaxed, at 0 K", "program": "our DFT code", "known_error": "In our tests of r²SCAN on nine mostly stiff crystals without moments, the gap's dE/d ln V was on average 1.0 eV from the measured one and its dE/dP 7 meV per GPa, though a soft crystal's error per GPa can be many times that; none of those tests used our PAW files with 4f in the core."}, "notes": ["With 4f held in the core, the band edges are those of the other electrons, and the real crystal may have a 4f level between them.", "The slopes leave out spin–orbit coupling, which can change them.", "The remaining notes are on the crystal's structure and ground state.", "Nd is calculated as trivalent, with its 4f electrons held in the core, so their moment and levels are left out. Its PAW file is pslibrary's, regenerated with an added f projector that was set by agreement with VASP.", "The gap in r²SCAN is usually too narrow, but the 4f levels that are left out, above all Pr's and Tb's, can really lie inside a wide gap, and make the real one narrower still.", "The ground state's values with spin–orbit coupling are our DFT code's without it, plus the changes that VASP finds in r²SCAN, since our DFT code can't add it with our PAW files that hold 4f electrons in the core."], "caution": "The crystal's structure or ground state is in some doubt; see the notes after the results.", "values": {"gap_slope_with_pressure_meV_per_GPa": 43.7, "gap_slope_with_log_volume_eV": -5.35, "least_direct_gap_slope_with_log_volume_eV": -6.05, "hydrostatic_bulk_modulus_GPa": 122}, "structure": {"cell": {"a": 5.962, "b": 6.133, "c": 10.38, "beta": 124.77}, "sites": [["Sr", "4e", 0.263, 0.048, 0.7495], ["Nd", "2a", 0, 0, 0], ["Bi", "2d", 0.5, 0, 0.5], ["O", "4e", 0.1618, 0.0416, 0.2649], ["O", "4e", 0.2677, 0.6911, 0.0518], ["O", "4e", 0.3722, 0.217, 0.0583]], "relaxed_in": "r²SCAN", "starting_structure": "a measured one from the Crystallography Open Database"}, "ground_state": {"method": "r²SCAN", "program": "our DFT code", "energy_above_hull_meV_per_atom": 0, "band_gap_eV": 2.57, "band_gap_with_spin_orbit_eV": 2.56, "magnetic_order_without_4f_moments": "none"}, "notes_on_the_results": {"notes": ["With 2% less and more volume (steps of 0.02 in ln V), and the shape and atoms relaxed, the pressure changes by +2.56 and −2.34 GPa, which is a bulk modulus of 122 GPa. Each 1% of volume changes a by 0.34%, b by 0.29% and c by 0.35%, and the angles too.", "The r²SCAN gap changes by +107 meV when squeezed and by −107 meV when stretched, so dE/d ln V is −5.35 eV and dE/dP is 43.7 meV per GPa.", "The least direct gap changes by +122 meV when squeezed and by −121 meV when stretched, so its dE/d ln V is −6.05 eV and its dE/dP is 49.4 meV per GPa.", "The remaining notes are on the crystal's structure and ground state.", "Learned potentials relaxed some other structures of this formula and put them higher, and DFT didn't calculate them, so one may still be lower."]}, "run_times": {"this_property": ["Our DFT code, r²SCAN relaxation in a fixed cell, 7 runs (20 atoms, 120 k-points): from 16 s (1 step) to 27 s (4 steps) on 16 vCPUs (AMD EPYC), summing to 2.4 min.", "Our DFT code, r²SCAN single point with band energies, 3 runs (20 atoms, 36 k-points): from 8 s (bands at 50 k-points) to 16 s (bands at 81 k-points) on 16 vCPUs (AMD EPYC), summing to 34 s.", "Together these used 48 vCPU-minutes."]}}